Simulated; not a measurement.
{"formula": "LiPrPtSn", "space_group": "F-43m", "property": "orbital make-up of the electronic states", "method": {"name": "r²SCAN, with Löwdin's projections of the states", "program": "our DFT code", "known_error": "In our tests on 61 crystals, our DFT code and VASP agreed within 0.05 eV on a centre and 1 point on a share nine times in ten, but another choice of orbitals often changes a share by 10 to 60% of itself, and typically moves a centre by 0.1 eV, or by 0.3 for an early metal's d and 0.7 for a metal's p."}, "notes": ["Our DFT code projects the states on free atoms' orbitals, made orthogonal by Löwdin's method, and our own script averages over energy, so counts and shares are approximate.", "A shell's centre is the mean energy of the middle 80% of its filled states, over all its element's atoms, and its marks are the means around their 10% and 90% points. Its count includes its share of the bonds, so a formally empty shell has one too.", "Energies are from the valence-band top, and states are counted down to −12 eV, or −17 for Pr 5d, Sn 5s and Sn 5p. A shell may have gaps between its marks, so its centre is a mean and needn't be a level. Weight in a distant band can pull a mark far out, and the centre too.", "The shares of the highest filled and the lowest empty state are means over any states that are degenerate with them. Those within 0.3 eV can differ, since a flatter band nearby can outweigh that state.", "The rest of the states lies in shells that aren't named, such as most elements' outer s, or in no orbital, as between the atoms. Most metals' empty p shells aren't projected on, so their neighbours' counts and shares take in part of that weight.", "The d shell of Pr is wide enough to take in part of the neighbours' states, so its weight in the filled states can be too high.", "These states are calculated without spin–orbit coupling, which would split Pt 5d and Sn 5p.", "The remaining notes are on the crystal's structure and ground state.", "Pr is calculated as trivalent, with its 4f electrons held in the core, so their moment and levels are left out. Its PAW file is pslibrary's, regenerated with an added f projector that was set by agreement with VASP.", "In an intermetallic compound, boride, carbide or silicide of a transition metal, the gap in r²SCAN can be too wide as well as too narrow.", "The ground state's values with spin–orbit coupling are our DFT code's without it, plus the changes that VASP finds in r²SCAN, since our DFT code can't add it with our PAW files that hold 4f electrons in the core."], "structure": {"cell": {"a": 6.882}, "sites": [["Li", "4a", 0, 0, 0], ["Pr", "4c", 0.25, 0.25, 0.25], ["Pt", "4b", 0.5, 0.5, 0.5], ["Sn", "4d", 0.75, 0.75, 0.75]], "relaxed_in": "r²SCAN", "starting_structure": "a calculated one from the Open Quantum Materials Database"}, "values": {"filled_shells": {"Pr 5d": {"electrons_per_atom": 2.6, "centre_eV": -2.17, "lower_mark_eV": -5.5, "upper_mark_eV": -0.4}, "Pt 5d": {"electrons_per_atom": 9.0, "centre_eV": -3.04, "lower_mark_eV": -4.0, "upper_mark_eV": -1.8}, "Sn 5s": {"electrons_per_atom": 1.4, "centre_eV": -7.5, "lower_mark_eV": -8.2, "upper_mark_eV": -3.6}, "Sn 5p": {"electrons_per_atom": 3.1, "centre_eV": -2.31, "lower_mark_eV": -4.4, "upper_mark_eV": -0.6}}, "shares_within_0.3_eV_of_the_valence_band_top_percent": {"Pr 5d": 66, "Sn 5p": 19, "Pt 5d": 6, "the rest": 8}, "shares_within_0.3_eV_of_the_conduction_band_bottom_percent": {"Pr 5d": 38, "Pt 5d": 28, "Sn 5p": 20, "Sn 5s": 1, "the rest": 14}, "shares_of_the_highest_filled_state_percent": {"Pr 5d": 79, "Sn 5p": 12, "Pt 5d": 1, "the rest": 9}, "shares_of_the_lowest_empty_state_percent": {"Pr 5d": 36, "Pt 5d": 32, "Sn 5p": 17, "the rest": 15}}, "ground_state": {"method": "r²SCAN", "program": "our DFT code", "energy_above_hull_meV_per_atom": 0, "magnetic_order_without_4f_moments": "none"}, "run_times": {"this_property": ["Our DFT code, r²SCAN single point with density of states (4 atoms, 8×8×8 k-mesh, 14×14×14 k-mesh for the density of states): 18 s on 4 vCPUs (Intel Xeon)."]}}